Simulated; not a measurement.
{"material": "amorphous In₂₇Zn₂₇Al₂₅Sn₂₁ oxide", "family": "amorphous oxide semiconductors", "design": {"base": "Zn", "second": "Sn", "second_percent": 21, "third": "In", "third_percent": 27, "fourth": "Al", "fourth_percent": 25}, "nominal_atomic_percent": {"Al": 10.12, "In": 10.93, "O": 59.51, "Sn": 8.5, "Zn": 10.93}, "method": "One cell of this glass, which learned potentials quenched from the melt and DFT then relaxed. One cell's values scatter about the glass's. Springs kept the hot anions from pairing. So fast a quench leaves more disorder than a real glass has, and the composition may really crystallise or unmix. VASP then calculated the cells in r²SCAN+rVV10 at one k-point, without spin. A cell counts as relaxed if no force is over 0.15 eV/Å. A learned potential proposes how the ions follow a strain or a field, and directions in which it slides are pinned. That can leave one cell's modulus a fifth too high. The moduli are Voigt's averages, an upper bound. Neighbours are counted within 1.32 times the cation's usual distance to its three nearest anions, and their means are over the cations. The mean bond length averages each kind of bond's median. The formation energy is from the elements' crystals and molecules, whose runs had their own cutoff and k-meshes, with no correction. The electrons' responses are plain r²SCAN's. ε∞ is from our DFT code, by perturbation theory on a 3×3×3 mesh, with the cells as VASP had relaxed them. The ions' part of κ is VASP's, with Born charges from a finite field at one k-point. The spectrum is VASP's, of independent electrons on a 3×3×3 mesh, with the empty bands raised by HSE06's shift. Tauc's line is fitted where α is 30,000 to 200,000 per cm, and no gap is given where it ends well below the cells' lowest transitions. The index is at 633 nm, from our DFT code's ε∞, with that spectrum's dispersion.", "check_against_measurements": {"summary": "Against measurements on dense films and bulk glasses of oxides and oxynitrides, this method's mean error, and its root-mean-square error in a change, were: density 1% low and 5% (45 cases); Young's modulus 18% low and 21% (29 cases); index 1% high and 3% (34 cases); dielectric constant κ 3% low and 37% (76 cases); Tauc gap 13% low and 23% (31 cases, and 1 with no value). Over amorphous materials of all sorts, they were 1% high and 2% for 50 bond lengths, and 1% high and 13% for 53 coordination numbers. No formation energy or thermal conductivity was compared. Those cases had ε∞ from VASP's finite field at one k-point, so the index and κ with our DFT code's ε∞ haven't been compared with measurements.", "properties": {"density": {"bar": "met", "least_change_taken_as_resolved": "12%"}, "Young's modulus": {"bar": "missed, with an error in a change of 21% (23% among films), against a bar of 11% and 64% for predicting no change", "least_change_taken_as_resolved": "26%"}, "refractive index": {"bar": "missed, with an error in a change of 4.1% among films, against a bar of 3.5% and 19% for predicting no change", "least_change_taken_as_resolved": "7%"}, "dielectric constant κ": {"bar": "missed, with an error in a change of 37% (45% among films), against a bar of 15% and 90% for predicting no change", "least_change_taken_as_resolved": "57%"}, "mean bond length": {"bar": "missed, with an error in a change of 2.7% among films, against a bar of 2% and 22% for predicting no change", "least_change_taken_as_resolved": "4%"}, "mean coordination number": {"bar": "missed, with an error in a change of 13% (15% among films), against a bar of 10% and 69% for predicting no change", "least_change_taken_as_resolved": "17%"}}}, "atoms_in_the_cell": {"Al": 10, "In": 12, "O": 60, "Sn": 8, "Zn": 11}, "density_g_per_cm3": 5.733, "youngs_modulus_gpa": 119.781, "mean_coordination": 5.195, "mean_bond_length_angstrom": 2.039, "formation_energy_ev_per_atom": -2.078, "static_dielectric_constant": 13.202, "refractive_index": 2.015, "bulk_modulus_gpa": 92.723, "shear_modulus_gpa": 46.618, "electronic_dielectric_constant": 3.901, "hse06_gap_between_levels_at_gamma_ev": 2.657, "failures": [], "structure_from_the_learned_potential": {"cubic_cell_side_angstrom": 10.757, "positions_angstrom": {"Al": [[9.826, 4.851, 7.04], [10.468, 0.162, 3.469], [9.633, 8.236, 4.592], [3.024, 10.041, 9.192], [4.573, 5.066, 5.488], [1.004, 9.401, 6.586], [2.283, 1.468, 4.917], [8.073, 6.975, 2.675], [2.348, 9.176, 3.766], [6.55, 3.78, 0.451]], "In": [[9.497, 5.166, 0.267], [1.766, 4.226, 7.557], [1.615, 6.279, 5.073], [4.595, 7.38, 3.158], [6.91, 2.662, 5.599], [10.332, 2.072, 6.171], [0.485, 7.649, 10.046], [7.376, 1.491, 2.614], [6.361, 5.475, 8.191], [5.139, 10.0, 0.937], [1.901, 10.403, 1.052], [8.873, 7.594, 7.901]], "O": [[9.795, 6.333, 9.316], [9.324, 0.499, 2.107], [9.502, 1.33, 9.785], [3.933, 5.486, 3.835], [6.745, 10.206, 2.272], [1.398, 0.146, 9.478], [0.441, 1.604, 4.188], [8.319, 8.313, 5.889], [8.355, 1.482, 6.552], [3.569, 10.011, 2.578], [5.689, 6.114, 6.306], [6.94, 7.599, 8.836], [3.829, 8.601, 4.809], [2.808, 2.588, 3.64], [4.924, 7.837, 1.104], [0.518, 5.842, 6.86], [1.945, 10.351, 5.208], [3.036, 5.226, 6.301], [8.27, 5.67, 7.144], [0.769, 4.968, 3.617], [1.269, 1.627, 1.122], [4.715, 5.993, 9.595], [4.032, 0.958, 5.298], [5.313, 3.632, 4.764], [2.852, 3.011, 8.971], [0.539, 8.166, 5.306], [9.191, 8.412, 2.867], [3.687, 0.595, 7.968], [5.567, 4.685, 1.595], [0.034, 8.629, 8.086], [7.339, 4.983, 10.154], [8.393, 9.856, 7.996], [9.054, 6.415, 4.306], [0.207, 0.236, 7.128], [8.456, 5.361, 2.053], [4.633, 9.188, 9.397], [10.551, 3.489, 7.953], [2.899, 4.053, 1.388], [10.045, 9.337, 10.712], [6.581, 7.15, 3.593], [10.267, 3.584, 1.73], [5.96, 9.666, 6.712], [5.276, 1.9, 2.355], [9.673, 3.95, 5.517], [5.166, 3.071, 10.298], [6.313, 0.927, 8.627], [8.014, 3.069, 3.788], [7.13, 10.146, 10.538], [1.772, 2.384, 6.373], [0.715, 6.043, 0.543], [6.7, 0.688, 4.628], [0.932, 9.84, 2.801], [5.801, 3.497, 7.398], [2.295, 7.423, 3.185], [2.288, 8.681, 10.406], [2.586, 9.174, 7.514], [7.681, 2.488, 0.742], [9.551, 10.154, 4.768], [7.832, 7.597, 0.984], [3.637, 0.413, 10.72]], "Sn": [[6.45, 9.585, 8.694], [4.796, 2.212, 8.545], [4.392, 3.646, 2.918], [8.444, 9.484, 1.28], [7.846, 10.359, 5.92], [10.195, 10.455, 8.959], [9.488, 4.464, 3.558], [3.989, 9.975, 6.266]], "Zn": [[2.8, 2.331, 0.16], [1.675, 5.883, 2.123], [7.254, 6.667, 5.373], [1.803, 1.405, 8.048], [7.604, 1.344, 9.945], [4.84, 0.505, 3.622], [1.243, 3.041, 2.609], [4.081, 4.752, 0.081], [3.85, 7.554, 10.221], [6.446, 6.821, 10.742], [10.075, 1.907, 0.761]]}}, "structure_relaxed_by_dft": {"cubic_cell_side_angstrom": 10.739, "positions_angstrom": {"Al": [[9.8, 4.844, 7.046], [10.449, 0.177, 3.458], [9.626, 8.23, 4.579], [3.018, 10.02, 9.173], [4.563, 5.072, 5.475], [1.007, 9.392, 6.575], [2.289, 1.477, 4.915], [8.065, 6.962, 2.672], [2.326, 9.154, 3.775], [6.541, 3.774, 0.455]], "In": [[9.459, 5.173, 0.265], [1.763, 4.229, 7.554], [1.609, 6.269, 5.068], [4.583, 7.383, 3.146], [6.894, 2.65, 5.596], [10.315, 2.068, 6.162], [0.487, 7.619, 9.988], [7.37, 1.474, 2.611], [6.34, 5.472, 8.174], [5.13, 9.98, 0.936], [1.871, 10.358, 1.041], [8.856, 7.577, 7.874]], "O": [[9.775, 6.291, 9.267], [9.308, 0.496, 2.096], [9.487, 1.338, 9.756], [3.934, 5.485, 3.824], [6.734, 10.171, 2.275], [1.39, 0.135, 9.475], [0.444, 1.614, 4.179], [8.313, 8.296, 5.868], [8.34, 1.477, 6.549], [3.568, 9.964, 2.581], [5.668, 6.126, 6.295], [6.93, 7.584, 8.832], [3.804, 8.57, 4.82], [2.819, 2.578, 3.63], [4.925, 7.81, 1.086], [0.505, 5.846, 6.85], [1.95, 10.351, 5.203], [3.03, 5.221, 6.294], [8.235, 5.656, 7.114], [0.773, 4.948, 3.616], [1.261, 1.602, 1.145], [4.665, 5.957, 9.528], [4.044, 0.966, 5.304], [5.322, 3.643, 4.754], [2.839, 3.006, 8.972], [0.557, 8.171, 5.282], [9.18, 8.404, 2.862], [3.672, 0.594, 7.959], [5.556, 4.687, 1.589], [0.037, 8.611, 8.059], [7.315, 4.976, 10.131], [8.385, 9.834, 7.982], [9.052, 6.41, 4.291], [0.205, 0.237, 7.116], [8.424, 5.341, 2.059], [4.63, 9.18, 9.389], [10.534, 3.485, 7.954], [2.888, 4.045, 1.385], [10.047, 9.318, 10.696], [6.57, 7.162, 3.583], [10.25, 3.592, 1.713], [5.958, 9.641, 6.704], [5.276, 1.893, 2.346], [9.653, 3.943, 5.519], [5.161, 3.058, 10.285], [6.298, 0.925, 8.6], [8.02, 3.04, 3.792], [7.132, 10.142, 10.524], [1.774, 2.391, 6.369], [0.683, 6.055, 0.551], [6.688, 0.676, 4.622], [0.926, 9.825, 2.807], [5.78, 3.496, 7.382], [2.279, 7.407, 3.186], [2.284, 8.653, 10.373], [2.58, 9.153, 7.506], [7.683, 2.49, 0.746], [9.536, 10.148, 4.76], [7.857, 7.57, 0.966], [3.622, 0.402, 10.708]], "Sn": [[6.448, 9.569, 8.687], [4.779, 2.209, 8.529], [4.391, 3.643, 2.914], [8.44, 9.464, 1.273], [7.833, 10.338, 5.913], [10.174, 10.438, 8.944], [9.476, 4.45, 3.557], [3.989, 9.959, 6.264]], "Zn": [[2.803, 2.312, 0.189], [1.668, 5.883, 2.112], [7.246, 6.638, 5.358], [1.783, 1.417, 8.054], [7.59, 1.369, 9.91], [4.829, 0.488, 3.612], [1.242, 3.035, 2.606], [4.067, 4.741, 0.072], [3.845, 7.529, 10.171], [6.428, 6.804, 0.008], [10.06, 1.916, 0.75]]}}, "run_times": ["r²SCAN response to a field in our DFT code, 4 runs (99 to 104 atoms): 26 to 35 s each on one H100."]}